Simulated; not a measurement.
{"formula": "Y3Mg3Rh2Au", "space_group": "P-62m", "property": "optical response and colour of a metal", "method": {"name": "r²SCAN", "program": "dft", "known_error": "In our tests on 21 metals, its reflectance near 633 nm missed the measured one by 4 percentage points in the median, but by 19 to 28 in copper, TiN and AuAl₂, and in an earlier test by 38 in VN."}, "notes": ["The spectrum is that of independent particles, without local fields or spin–orbit coupling. The free electrons' damping isn't calculated, but taken as 0.1 eV. The transitions between bands are smeared by 0.1 eV, and their lifetimes, which would smooth peaks and dips, are left out.", "A reflectance is a flat surface's at normal incidence, and the colour is that of its mirror reflection in daylight. They and ε are means over polarisations. The film is free-standing and has that mean ε, and the sunlight is AM1.5G. The sphere is far smaller than the wavelength, and a value for a range is a mean over photon energy. The dip is the lowest clear local minimum from 390 to 750 nm, and its place is only rough.", "The lowest plasmon is taken as the first energy at which ε₁ rises through zero with an ε₂ under 2, or under 5 if that zero is sharp. The strongest peak of energy loss can lie far higher. Over 8 eV ε₁ often grazes zero, so the plasmon can be many eV wide, and another zero could have counted. Its energy hasn't been tested against measurement."], "values": {"unscreened_plasma_energy_of_free_electrons_eV": 3.34, "least_unscreened_plasma_energy_over_polarisations_eV": 2.75, "polarisation_of_plasmon_and_onset": "along c", "lowest_plasmon_eV": 11.69, "interband_onset_eV": null, "reflectance_percent": {"450 nm": 59, "550 nm": 61, "633 nm": 56, "650 nm": 54}, "permittivity_at_633_nm": {"ε1": -1.7, "ε2": 20}, "dip_in_reflectance": {"wavelength_nm": 400, "reflectance_percent": 54}, "interband_ε2": {"0.5 eV": 85, "0.75 eV": 52, "1 eV": 39, "1.25 eV": 39, "1.5 eV": 23, "2 eV": 21, "3 eV": 10, "5 eV": 4.2}, "plasmonic_quality_−ε1/ε2_at_633_nm": 0.08, "colour_CIELAB": {"L*": 81, "a*": -2, "b*": 1, "C*": 2}, "sunlight_absorbed_by_an_opaque_piece_percent": 36, "daylight_through_a_10_nm_film_percent": 23, "width_of_hyperbolic_range_eV": 0.0, "absorption_of_a_small_sphere_in_water_um2_per_um3": {"400 to 700 nm": 18, "700 to 1350 nm": 5.2}, "mean_interband_ε2_from_800_to_2500_nm": 44}, "structure": {"cell": {"a": 7.406, "c": 4.021}, "sites": [["Y", "3f", 0.4166, 0, 0], ["Mg", "3g", 0.7484, 0, 0.5], ["Rh", "2d", "1/3", "2/3", 0.5], ["Au", "1a", 0, 0, 0]], "relaxed_in": "r²SCAN", "starting_structure": "a calculated one from the Open Quantum Materials Database"}, "ground_state": {"method": "r²SCAN", "program": "dft", "energy_above_hull_meV_per_atom": 15, "magnetic_order": "none"}, "notes_on_the_results": {"notes": ["The free electrons' plasma energy is 3.34 eV (2.8 across c and 4.3 along c). The plasmon is given for light polarised along c, where the crystal conducts best. That polarisation's ε₁ first rises through zero at 1.67 eV, but with an ε₂ of 17 that is too damped to count as a plasmon. The lowest zero that is sharp, or has little loss, is the plasmon at 11.69 eV.", "For light polarised along c, the ε₂ of the transitions between bands is already over 1 at 0.3 eV, the lowest energy that is looked at, so no onset is given. A clear window, in which it stays under 1 just above the plasmon, is looked for only where the plasmon lies under 5 eV.", "Between 0.5 and 5 eV, a small sphere of it in water absorbs with its most prominent peak at 3.96 eV, where its cross-section for each volume is 76 μm² per μm³ and ε is −3.3 + 5.5i for the polarisation that absorbs most. By 5 eV that cross-section has risen further, to 110. The sphere's plasmon needs ε₁ near −3.5 and a small ε₂.", "From 1.68 eV to 1.92 eV, ε₁ is negative for one polarisation and positive for another. But to count as hyperbolic it has to be larger in size than ε₂ in both, and no such range is 0.05 eV wide. Within that stretch it comes nearest at 1.76 eV, where ε is −8.5 + 15i across c and 2.4 + 19i along c."]}, "run_times": {"this_property": ["r²SCAN single point with independent-particle optics (9 atoms, 396 k-points, 140 bands, k·p interpolation between the k-points): 2.1 min on 4 vCPUs (AMD EPYC)."]}}